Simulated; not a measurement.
{"material": "amorphous Hf₀.₉Er₀.₁O₁.₉₅ on GaN", "family": "amorphous insulators on GaN and silicon carbide", "design": {"channel": "GaN", "host": "Hf", "guest": "Er", "share": 0.1, "nitrogen": 0}, "what": "one periodic stack of amorphous Hf₀.₉Er₀.₁O₁.₉₅ and GaN(0001), with two interfaces", "formula": "Er4Ga120Hf32H18N120O79", "method": "Quenched from the melt with the learned potential PET-MAD, and partly relaxed in r²SCAN (our DFT code) with the channel's inner planes held. The barriers use this stack's line-up, HSE06 edges for the channel, and dielectric-dependent PBE0 edges for the vibrating glass. The channel is two mirrored halves, whose backs are capped with hydrogen and face each other across a gap.", "check_against_measurements": {"summary": "Barriers for holes were compared with 18 photoemission values from three groups, mostly of simple oxides on GaN. A change of insulator within one group's values was 0.63 eV off, against 1.03 eV for predicting no change, but among the metal oxides alone it was hardly better than predicting no change. Barriers for electrons failed the same check (1.6 eV off, no better than no change), and oxynitrides, the interface's own dipole and the other properties are unchecked.", "properties": {"barrier for holes": {"bar": "missed, with an error in a change of 0.63 eV, where 0.5 was allowed and predicting no change gives 1.03", "least_change_taken_as_resolved": "0.65 eV"}}, "failed": {"barrier for electrons": "an error in a change of 1.63 eV, against a bar of 0.50 and 1.60 for predicting no change"}}, "known_limit": "Against 12 measured cases on GaN and SiC, ten of this method's conduction edges were within about 0.8 eV, as often high as low. MgO's was about 3 eV too low, and that of an oxide of Al and Ti 1.5 eV too high. So a change in the barrier for electrons between insulators was no better than predicting none. Where our DFT code holds a lanthanide's 4f shell in the core, it uses pslibrary's PAW files with an added f projector. That projector was set by agreement with VASP, so a repeat in VASP isn't wholly independent.", "caveats": ["The learned potential treated Er as Y. DFT has Er with its 4f shell in the core, so the edges leave out any 4f levels.", "By our own rule, a cell is partly crystallised if its cations' strongest Bragg peak is over half a perfect crystal's. Glassy ones have 0.15 to 0.4 of it, and some lie between.", "The hybrid's gaps of these glasses can miss those of real films by about 2 eV either way. Silica's is 9.9 eV against a measured 8.9 (Afanas'ev and Stesmans, 2000), and MgO's barriers on GaN are 2.3 eV for holes and 0.1 for electrons, against a measured 1.2 and 2.8 (Supardan and colleagues, 2019)."], "against_photoemission": "This very pair wasn't compared. In the check's HfO₂ on GaN, the barrier for holes is 0.31 eV above the median of 2 series of measurements (whose values span 1.3 eV). This design may miss by another amount.", "quench_ps": 13.8, "partly_crystallised": false, "strongest_bragg_peak_of_the_cations": 0.34, "barriers_ev": {"electrons": 1.932, "holes": 0.992}, "r2scan_gap_at_one_k_point_ev": 2.268, "largest_force_left_ev_angstrom": 0.057, "structure_from_learned_potential": {"lattice_angstrom": [[9.567, 5.524, 0.0], [-9.567, 5.524, 0.0], [0.0, 0.0, 44.652]], "sites_fractional": [["Ga", 0.0005, 0.4992, 0.6285], ["Ga", 0.1629, 0.8297, 0.6269], ["Ga", 0.999, 0.0019, 0.6297], ["Ga", 0.1647, 0.334, 0.6288], ["Ga", 0.3334, 0.6683, 0.6289], ["Ga", 0.3339, 0.1647, 0.6268], ["Ga", 0.4997, 0.5001, 0.6288], ["Ga", 0.662, 0.8311, 0.6278], ["Ga", 0.5019, 0.9988, 0.6284], ["Ga", 0.6687, 0.3327, 0.6294], ["Ga", 0.8313, 0.6682, 0.6273], ["Ga", 0.8328, 0.1649, 0.6278], ["N", 0.1669, 0.6654, 0.6134], ["N", 0.3349, 0.9983, 0.6138], ["N", 0.1667, 0.1669, 0.615], ["N", 0.3321, 0.5, 0.6148], ["N", 0.4979, 0.833, 0.6138], ["N", 0.502, 0.3328, 0.6142], ["N", 0.6622, 0.6657, 0.6133], ["N", 0.8311, 0.9977, 0.6141], ["N", 0.6665, 0.166, 0.6144], ["N", 0.8328, 0.5, 0.6149], ["N", 0.9997, 0.8368, 0.6138], ["N", 0.9975, 0.3306, 0.6135], ["Ga", 0.167, 0.6663, 0.5701], ["Ga", 0.3339, 0.9996, 0.5701], ["Ga", 0.1662, 0.1665, 0.5706], ["Ga", 0.3333, 0.5001, 0.5707], ["Ga", 0.4995, 0.8331, 0.5701], ["Ga", 0.5008, 0.3337, 0.5704], ["Ga", 0.6657, 0.6664, 0.57], ["Ga", 0.8332, 0.9996, 0.5704], ["Ga", 0.6666, 0.1667, 0.5704], ["Ga", 0.8333, 0.4998, 0.5706], ["Ga", 0.0001, 0.8343, 0.5702], ["Ga", 0.9998, 0.3331, 0.5702], ["N", 0.0, 0.5, 0.5559], ["N", 0.1667, 0.8333, 0.5559], ["N", 0.0, 0.0, 0.5559], ["N", 0.1667, 0.3333, 0.5559], ["N", 0.3333, 0.6667, 0.5559], ["N", 0.3333, 0.1667, 0.5559], ["N", 0.5, 0.5, 0.5559], ["N", 0.6667, 0.8333, 0.5559], ["N", 0.5, 0.0, 0.5559], ["N", 0.6667, 0.3333, 0.5559], ["N", 0.8333, 0.6667, 0.5559], ["N", 0.8333, 0.1667, 0.5559], ["Ga", 0.0, 0.5, 0.512], ["Ga", 0.1667, 0.8333, 0.512], ["Ga", 0.0, 0.0, 0.512], ["Ga", 0.1667, 0.3333, 0.512], ["Ga", 0.3333, 0.6667, 0.512], ["Ga", 0.3333, 0.1667, 0.512], ["Ga", 0.5, 0.5, 0.512], ["Ga", 0.6667, 0.8333, 0.512], ["Ga", 0.5, 0.0, 0.512], ["Ga", 0.6667, 0.3333, 0.512], ["Ga", 0.8333, 0.6667, 0.512], ["Ga", 0.8333, 0.1667, 0.512], ["N", 0.1667, 0.6667, 0.4977], ["N", 0.3333, 1.0, 0.4977], ["N", 0.1667, 0.1667, 0.4977], ["N", 0.3333, 0.5, 0.4977], ["N", 0.5, 0.8333, 0.4977], ["N", 0.5, 0.3333, 0.4977], ["N", 0.6667, 0.6667, 0.4977], ["N", 0.8333, 1.0, 0.4977], ["N", 0.6667, 0.1667, 0.4977], ["N", 0.8333, 0.5, 0.4977], ["N", 0.0, 0.8333, 0.4977], ["N", 1.0, 0.3333, 0.4977], ["Ga", 0.1667, 0.6667, 0.4539], ["Ga", 0.3333, 1.0, 0.4539], ["Ga", 0.1667, 0.1667, 0.4539], ["Ga", 0.3333, 0.5, 0.4539], ["Ga", 0.5, 0.8333, 0.4539], ["Ga", 0.5, 0.3333, 0.4539], ["Ga", 0.6667, 0.6667, 0.4539], ["Ga", 0.8333, 1.0, 0.4539], ["Ga", 0.6667, 0.1667, 0.4539], ["Ga", 0.8333, 0.5, 0.4539], ["Ga", 0.0, 0.8333, 0.4539], ["Ga", 1.0, 0.3333, 0.4539], ["N", 0.0, 0.5, 0.4395], ["N", 0.1667, 0.8333, 0.4395], ["N", 0.0, 0.0, 0.4395], ["N", 0.1667, 0.3333, 0.4395], ["N", 0.3333, 0.6667, 0.4395], ["N", 0.3333, 0.1667, 0.4395], ["N", 0.5, 0.5, 0.4395], ["N", 0.6667, 0.8333, 0.4395], ["N", 0.5, 0.0, 0.4395], ["N", 0.6667, 0.3333, 0.4395], ["N", 0.8333, 0.6667, 0.4395], ["N", 0.8333, 0.1667, 0.4395], ["Ga", 0.0, 0.5, 0.3957], ["Ga", 0.1667, 0.8333, 0.3957], ["Ga", 0.0, 0.0, 0.3957], ["Ga", 0.1667, 0.3333, 0.3957], ["Ga", 0.3333, 0.6667, 0.3957], ["Ga", 0.3333, 0.1667, 0.3957], ["Ga", 0.5, 0.5, 0.3957], ["Ga", 0.6667, 0.8333, 0.3957], ["Ga", 0.5, 0.0, 0.3957], ["Ga", 0.6667, 0.3333, 0.3957], ["Ga", 0.8333, 0.6667, 0.3957], ["Ga", 0.8333, 0.1667, 0.3957], ["N", 0.1667, 0.6667, 0.3814], ["N", 0.3333, 1.0, 0.3814], ["N", 0.1667, 0.1667, 0.3814], ["N", 0.3333, 0.5, 0.3814], ["N", 0.5, 0.8333, 0.3814], ["N", 0.5, 0.3333, 0.3814], ["N", 0.6667, 0.6667, 0.3814], ["N", 0.8333, 1.0, 0.3814], ["N", 0.6667, 0.1667, 0.3814], ["N", 0.8333, 0.5, 0.3814], ["N", 0.0, 0.8333, 0.3814], ["N", 1.0, 0.3333, 0.3814], ["H", 0.3333, 1.0, 0.3585], ["H", 0.1667, 0.1667, 0.3585], ["H", 0.3333, 0.5, 0.3585], ["H", 0.5, 0.8333, 0.3585], ["H", 0.6667, 0.6667, 0.3585], ["H", 0.6667, 0.1667, 0.3585], ["H", 0.8333, 0.5, 0.3585], ["H", 0.0, 0.8333, 0.3585], ["H", 1.0, 0.3333, 0.3585], ["Ga", 0.9987, 0.5028, 0.9998], ["Ga", 0.1629, 0.8313, 0.0004], ["Ga", 0.9961, 0.9975, 0.0024], ["Ga", 0.1707, 0.3329, 0.9953], ["Ga", 0.3308, 0.6653, 1.0], ["Ga", 0.3286, 0.1633, 0.9995], ["Ga", 0.4956, 0.4975, 0.0008], ["Ga", 0.6623, 0.8323, 0.0044], ["Ga", 0.4957, 0.999, 0.9992], ["Ga", 0.6653, 0.3322, 0.0007], ["Ga", 0.8274, 0.662, 0.0014], ["Ga", 0.8333, 0.1728, 0.0017], ["N", 0.1647, 0.666, 0.0147], ["N", 0.3297, 0.9992, 0.0144], ["N", 0.1648, 0.1665, 0.0137], ["N", 0.3294, 0.4981, 0.0138], ["N", 0.4956, 0.834, 0.0148], ["N", 0.4961, 0.3301, 0.0137], ["N", 0.6619, 0.664, 0.0156], ["N", 0.8309, 0.0029, 0.0151], ["N", 0.6627, 0.1639, 0.0147], ["N", 0.8296, 0.4975, 0.0153], ["N", 0.9953, 0.8299, 0.0147], ["N", 0.0056, 0.3363, 0.0128], ["Ga", 0.1664, 0.6665, 0.0581], ["Ga", 0.333, 0.0001, 0.058], ["Ga", 0.1674, 0.168, 0.0577], ["Ga", 0.3321, 0.4993, 0.0576], ["Ga", 0.4984, 0.8335, 0.0585], ["Ga", 0.4995, 0.3327, 0.0579], ["Ga", 0.6661, 0.6656, 0.0589], ["Ga", 0.8335, 0.001, 0.0589], ["Ga", 0.6657, 0.1659, 0.0583], ["Ga", 0.8332, 0.4995, 0.0585], ["Ga", 0.9998, 0.8326, 0.0584], ["Ga", 0.0024, 0.3346, 0.0573], ["N", 0.0, 0.5, 0.0725], ["N", 0.1667, 0.8333, 0.0725], ["N", 0.0, 0.0, 0.0725], ["N", 0.1667, 0.3333, 0.0725], ["N", 0.3333, 0.6667, 0.0725], ["N", 0.3333, 0.1667, 0.0725], ["N", 0.5, 0.5, 0.0725], ["N", 0.6667, 0.8333, 0.0725], ["N", 0.5, 0.0, 0.0725], ["N", 0.6667, 0.3333, 0.0725], ["N", 0.8333, 0.6667, 0.0725], ["N", 0.8333, 0.1667, 0.0725], ["Ga", 0.0, 0.5, 0.1163], ["Ga", 0.1667, 0.8333, 0.1163], ["Ga", 0.0, 0.0, 0.1163], ["Ga", 0.1667, 0.3333, 0.1163], ["Ga", 0.3333, 0.6667, 0.1163], ["Ga", 0.3333, 0.1667, 0.1163], ["Ga", 0.5, 0.5, 0.1163], ["Ga", 0.6667, 0.8333, 0.1163], ["Ga", 0.5, 0.0, 0.1163], ["Ga", 0.6667, 0.3333, 0.1163], ["Ga", 0.8333, 0.6667, 0.1163], ["Ga", 0.8333, 0.1667, 0.1163], ["N", 0.1667, 0.6667, 0.1307], ["N", 0.3333, 1.0, 0.1307], ["N", 0.1667, 0.1667, 0.1307], ["N", 0.3333, 0.5, 0.1307], ["N", 0.5, 0.8333, 0.1307], ["N", 0.5, 0.3333, 0.1307], ["N", 0.6667, 0.6667, 0.1307], ["N", 0.8333, 1.0, 0.1307], ["N", 0.6667, 0.1667, 0.1307], ["N", 0.8333, 0.5, 0.1307], ["N", 0.0, 0.8333, 0.1307], ["N", 1.0, 0.3333, 0.1307], ["Ga", 0.1667, 0.6667, 0.1745], ["Ga", 0.3333, 1.0, 0.1745], ["Ga", 0.1667, 0.1667, 0.1745], ["Ga", 0.3333, 0.5, 0.1745], ["Ga", 0.5, 0.8333, 0.1745], ["Ga", 0.5, 0.3333, 0.1745], ["Ga", 0.6667, 0.6667, 0.1745], ["Ga", 0.8333, 1.0, 0.1745], ["Ga", 0.6667, 0.1667, 0.1745], ["Ga", 0.8333, 0.5, 0.1745], ["Ga", 0.0, 0.8333, 0.1745], ["Ga", 1.0, 0.3333, 0.1745], ["N", 0.0, 0.5, 0.1888], ["N", 0.1667, 0.8333, 0.1888], ["N", 0.0, 0.0, 0.1888], ["N", 0.1667, 0.3333, 0.1888], ["N", 0.3333, 0.6667, 0.1888], ["N", 0.3333, 0.1667, 0.1888], ["N", 0.5, 0.5, 0.1888], ["N", 0.6667, 0.8333, 0.1888], ["N", 0.5, 0.0, 0.1888], ["N", 0.6667, 0.3333, 0.1888], ["N", 0.8333, 0.6667, 0.1888], ["N", 0.8333, 0.1667, 0.1888], ["Ga", 0.0, 0.5, 0.2327], ["Ga", 0.1667, 0.8333, 0.2327], ["Ga", 0.0, 0.0, 0.2327], ["Ga", 0.1667, 0.3333, 0.2327], ["Ga", 0.3333, 0.6667, 0.2327], ["Ga", 0.3333, 0.1667, 0.2327], ["Ga", 0.5, 0.5, 0.2327], ["Ga", 0.6667, 0.8333, 0.2327], ["Ga", 0.5, 0.0, 0.2327], ["Ga", 0.6667, 0.3333, 0.2327], ["Ga", 0.8333, 0.6667, 0.2327], ["Ga", 0.8333, 0.1667, 0.2327], ["N", 0.1667, 0.6667, 0.247], ["N", 0.3333, 1.0, 0.247], ["N", 0.1667, 0.1667, 0.247], ["N", 0.3333, 0.5, 0.247], ["N", 0.5, 0.8333, 0.247], ["N", 0.5, 0.3333, 0.247], ["N", 0.6667, 0.6667, 0.247], ["N", 0.8333, 1.0, 0.247], ["N", 0.6667, 0.1667, 0.247], ["N", 0.8333, 0.5, 0.247], ["N", 0.0, 0.8333, 0.247], ["N", 1.0, 0.3333, 0.247], ["H", 0.3333, 1.0, 0.2698], ["H", 0.1667, 0.1667, 0.2698], ["H", 0.3333, 0.5, 0.2698], ["H", 0.5, 0.8333, 0.2698], ["H", 0.6667, 0.6667, 0.2698], ["H", 0.6667, 0.1667, 0.2698], ["H", 0.8333, 0.5, 0.2698], ["H", 0.0, 0.8333, 0.2698], ["H", 1.0, 0.3333, 0.2698], ["O", 0.0871, 0.5917, 0.7262], ["O", 0.129, 0.3559, 0.7249], ["O", 0.5084, 0.6136, 0.9059], ["O", 0.5187, 0.5308, 0.7632], ["O", 0.8943, 0.896, 0.7779], ["O", 0.4062, 0.0378, 0.8993], ["Hf", 0.3222, 0.9669, 0.6913], ["Hf", 0.6592, 0.6805, 0.9381], ["O", 0.0258, 0.5002, 0.6683], ["Hf", 0.7774, 0.9937, 0.7665], ["O", 0.8216, 0.6975, 0.6666], ["O", 0.9821, 0.9979, 0.9609], ["Hf", 0.081, 0.2734, 0.8797], ["O", 0.1743, 0.0992, 0.7749], ["O", 0.3359, 0.6805, 0.9591], ["O", 0.2214, 0.0234, 0.833], ["O", 0.9021, 0.8547, 0.8357], ["Hf", 0.4952, 0.1765, 0.9325], ["O", 0.7357, 0.5983, 0.7979], ["Hf", 0.018, 0.5305, 0.8732], ["O", 0.2637, 0.4105, 0.7909], ["O", 0.4143, 0.6057, 0.8304], ["O", 0.2584, 0.4667, 0.8892], ["Er", 0.503, 0.4718, 0.8124], ["O", 0.4124, 0.8211, 0.8954], ["Hf", 0.8418, 0.6482, 0.8356], ["O", 0.1596, 0.8271, 0.9592], ["O", 0.6712, 0.8363, 0.9624], ["O", 0.3465, 0.6736, 0.6711], ["O", 0.9705, 0.506, 0.9597], ["Hf", 0.0457, 0.0313, 0.8129], ["O", 0.3223, 0.1534, 0.9564], ["O", 0.3752, 0.3085, 0.7273], ["O", 0.9276, 0.0375, 0.7284], ["O", 0.0417, 0.382, 0.8418], ["O", 0.4676, 0.3059, 0.8466], ["O", 0.5927, 0.8451, 0.8537], ["O", 0.041, 0.1252, 0.8502], ["O", 0.6222, 0.1984, 0.8447], ["Hf", 0.8412, 0.3581, 0.9328], ["Hf", 0.6403, 0.3675, 0.872], ["Hf", 0.6743, 0.1551, 0.6994], ["O", 0.3526, 0.8453, 0.7218], ["O", 0.6633, 0.3073, 0.9596], ["O", 0.0809, 0.5442, 0.7812], ["Hf", 0.5838, 0.0286, 0.8766], ["O", 0.6651, 0.2241, 0.9034], ["Er", 0.2277, 0.8754, 0.8685], ["O", 0.764, 0.5015, 0.7419], ["O", 0.1427, 0.6864, 0.9076], ["O", 0.4972, 0.4757, 0.6695], ["O", 0.6561, 0.3079, 0.6719], ["O", 0.663, 0.0468, 0.7982], ["Hf", 0.3725, 0.144, 0.7553], ["Hf", 0.0436, 0.9332, 0.7465], ["O", 0.5108, 0.3516, 0.9106], ["O", 0.8545, 0.2751, 0.7227], ["Hf", 0.8199, 0.2255, 0.8208], ["Hf", 0.4054, 0.6612, 0.8735], ["O", 0.2331, 0.2352, 0.8993], ["Hf", 0.7232, 0.6511, 0.7551], ["O", 0.4692, 0.9975, 0.9576], ["O", 0.8154, 0.8066, 0.9113], ["O", 0.8935, 0.7696, 0.725], ["O", 0.8182, 0.3326, 0.786], ["O", 0.5101, 0.1657, 0.7197], ["O", 0.978, 0.361, 0.9013], ["Er", 0.8248, 0.9388, 0.8708], ["O", 0.8248, 0.1615, 0.6702], ["Hf", 0.9028, 0.4433, 0.7501], ["O", 0.147, 0.3345, 0.6702], ["Hf", 0.5074, 0.7939, 0.7048], ["O", 0.4298, 0.9478, 0.8409], ["O", 0.1172, 0.9323, 0.906], ["O", 0.0122, 0.7089, 0.8617], ["O", 0.6322, 0.811, 0.7826], ["O", 0.6834, 0.9711, 0.908], ["O", 0.091, 0.8044, 0.7687], ["Hf", 0.1748, 0.5248, 0.6944], ["O", 0.8428, 0.5049, 0.9045], ["O", 0.67, 0.5622, 0.8582], ["O", 0.792, 0.1166, 0.8601], ["O", 0.3319, 0.7282, 0.7913], ["O", 0.4625, 0.2751, 0.7892], ["Hf", 0.1407, 0.0864, 0.9302], ["O", 0.6495, 0.8341, 0.6697], ["Hf", 0.3127, 0.8112, 0.9354], ["Hf", 0.3206, 0.4358, 0.7478], ["O", 0.389, 0.0118, 0.7817], ["O", 0.3519, 0.1549, 0.6688], ["O", 0.6489, 0.9895, 0.7258], ["O", 0.2174, 0.6467, 0.8523], ["O", 0.2234, 0.0121, 0.7231], ["Hf", 0.2149, 0.7373, 0.757], ["O", 0.9766, 0.0201, 0.6716], ["O", 0.8338, 0.1829, 0.9592], ["O", 0.2047, 0.3215, 0.9546], ["O", 0.6522, 0.7467, 0.7226], ["O", 0.509, 0.9945, 0.6718], ["Hf", 0.5181, 0.8513, 0.8114], ["O", 0.4986, 0.5069, 0.9594], ["O", 0.8374, 0.452, 0.8466], ["O", 0.1724, 0.8364, 0.6676], ["O", 0.8027, 0.6524, 0.9604], ["Er", 0.9747, 0.7215, 0.9261], ["Hf", 0.9883, 0.1939, 0.6974], ["Hf", 0.3639, 0.4132, 0.9226], ["O", 0.9719, 0.1024, 0.9089], ["Hf", 0.8176, 0.8341, 0.6912], ["O", 0.3567, 0.6115, 0.7269], ["Hf", 0.427, 0.1259, 0.8215], ["Hf", 0.4922, 0.3224, 0.6907], ["O", 0.9212, 0.1286, 0.7982], ["Hf", 0.2037, 0.5318, 0.8127], ["Hf", 0.8168, 0.0144, 0.9397]]}, "structure_after_r2scan": {"lattice_angstrom": [[9.567, 5.524, 0.0], [-9.567, 5.524, 0.0], [0.0, 0.0, 44.652]], "sites_fractional": [["Ga", 0.0028, 0.5008, 0.629], ["Ga", 0.1649, 0.8309, 0.6269], ["Ga", 0.0003, 0.0033, 0.6298], ["Ga", 0.1659, 0.3352, 0.629], ["Ga", 0.3349, 0.6697, 0.629], ["Ga", 0.3352, 0.1651, 0.6268], ["Ga", 0.5005, 0.5006, 0.6285], ["Ga", 0.6637, 0.8318, 0.6279], ["Ga", 0.5038, 0.0002, 0.6285], ["Ga", 0.6699, 0.3338, 0.6294], ["Ga", 0.8327, 0.6694, 0.6274], ["Ga", 0.8342, 0.1659, 0.628], ["N", 0.1684, 0.6664, 0.6134], ["N", 0.3368, 0.9994, 0.6137], ["N", 0.1683, 0.1682, 0.6151], ["N", 0.3331, 0.5011, 0.6148], ["N", 0.4998, 0.8344, 0.6138], ["N", 0.503, 0.3333, 0.6141], ["N", 0.6634, 0.6664, 0.6132], ["N", 0.8324, 0.9988, 0.6142], ["N", 0.6682, 0.1673, 0.6145], ["N", 0.8346, 0.5011, 0.6151], ["N", 0.0016, 0.8383, 0.6139], ["N", 0.9988, 0.3318, 0.6137], ["Ga", 0.1671, 0.6663, 0.5702], ["Ga", 0.3342, 0.9998, 0.5701], ["Ga", 0.1664, 0.1668, 0.5707], ["Ga", 0.3333, 0.5002, 0.5708], ["Ga", 0.4997, 0.8333, 0.5702], ["Ga", 0.501, 0.3338, 0.5704], ["Ga", 0.6658, 0.6665, 0.5701], ["Ga", 0.8333, 0.9998, 0.5705], ["Ga", 0.6668, 0.1669, 0.5705], ["Ga", 0.8337, 0.5, 0.5708], ["Ga", 0.0003, 0.8346, 0.5703], ["Ga", 0.9999, 0.3333, 0.5704], ["N", 0.0, 0.5, 0.5559], ["N", 0.1667, 0.8333, 0.5559], ["N", 0.0, 0.0, 0.5559], ["N", 0.1667, 0.3333, 0.5559], ["N", 0.3333, 0.6667, 0.5559], ["N", 0.3333, 0.1667, 0.5559], ["N", 0.5, 0.5, 0.5559], ["N", 0.6667, 0.8333, 0.5559], ["N", 0.5, 0.0, 0.5559], ["N", 0.6667, 0.3333, 0.5559], ["N", 0.8333, 0.6667, 0.5559], ["N", 0.8333, 0.1667, 0.5559], ["Ga", 0.0, 0.5, 0.512], ["Ga", 0.1667, 0.8333, 0.512], ["Ga", 0.0, 0.0, 0.512], ["Ga", 0.1667, 0.3333, 0.512], ["Ga", 0.3333, 0.6667, 0.512], ["Ga", 0.3333, 0.1667, 0.512], ["Ga", 0.5, 0.5, 0.512], ["Ga", 0.6667, 0.8333, 0.512], ["Ga", 0.5, 0.0, 0.512], ["Ga", 0.6667, 0.3333, 0.512], ["Ga", 0.8333, 0.6667, 0.512], ["Ga", 0.8333, 0.1667, 0.512], ["N", 0.1667, 0.6667, 0.4977], ["N", 0.3333, 1.0, 0.4977], ["N", 0.1667, 0.1667, 0.4977], ["N", 0.3333, 0.5, 0.4977], ["N", 0.5, 0.8333, 0.4977], ["N", 0.5, 0.3333, 0.4977], ["N", 0.6667, 0.6667, 0.4977], ["N", 0.8333, 1.0, 0.4977], ["N", 0.6667, 0.1667, 0.4977], ["N", 0.8333, 0.5, 0.4977], ["N", 0.0, 0.8333, 0.4977], ["N", 1.0, 0.3333, 0.4977], ["Ga", 0.1667, 0.6667, 0.4539], ["Ga", 0.3333, 1.0, 0.4539], ["Ga", 0.1667, 0.1667, 0.4539], ["Ga", 0.3333, 0.5, 0.4539], ["Ga", 0.5, 0.8333, 0.4539], ["Ga", 0.5, 0.3333, 0.4539], ["Ga", 0.6667, 0.6667, 0.4539], ["Ga", 0.8333, 1.0, 0.4539], ["Ga", 0.6667, 0.1667, 0.4539], ["Ga", 0.8333, 0.5, 0.4539], ["Ga", 0.0, 0.8333, 0.4539], ["Ga", 1.0, 0.3333, 0.4539], ["N", 0.0, 0.5, 0.4395], ["N", 0.1667, 0.8333, 0.4395], ["N", 0.0, 0.0, 0.4395], ["N", 0.1667, 0.3333, 0.4395], ["N", 0.3333, 0.6667, 0.4395], ["N", 0.3333, 0.1667, 0.4395], ["N", 0.5, 0.5, 0.4395], ["N", 0.6667, 0.8333, 0.4395], ["N", 0.5, 0.0, 0.4395], ["N", 0.6667, 0.3333, 0.4395], ["N", 0.8333, 0.6667, 0.4395], ["N", 0.8333, 0.1667, 0.4395], ["Ga", 0.0, 0.5, 0.3957], ["Ga", 0.1667, 0.8333, 0.3957], ["Ga", 0.0, 0.0, 0.3957], ["Ga", 0.1667, 0.3333, 0.3957], ["Ga", 0.3333, 0.6667, 0.3957], ["Ga", 0.3333, 0.1667, 0.3957], ["Ga", 0.5, 0.5, 0.3957], ["Ga", 0.6667, 0.8333, 0.3957], ["Ga", 0.5, 0.0, 0.3957], ["Ga", 0.6667, 0.3333, 0.3957], ["Ga", 0.8333, 0.6667, 0.3957], ["Ga", 0.8333, 0.1667, 0.3957], ["N", 0.1667, 0.6667, 0.3814], ["N", 0.3333, 1.0, 0.3814], ["N", 0.1667, 0.1667, 0.3814], ["N", 0.3333, 0.5, 0.3814], ["N", 0.5, 0.8333, 0.3814], ["N", 0.5, 0.3333, 0.3814], ["N", 0.6667, 0.6667, 0.3814], ["N", 0.8333, 1.0, 0.3814], ["N", 0.6667, 0.1667, 0.3814], ["N", 0.8333, 0.5, 0.3814], ["N", 0.0, 0.8333, 0.3814], ["N", 1.0, 0.3333, 0.3814], ["H", 0.3333, 1.0, 0.3585], ["H", 0.1667, 0.1667, 0.3585], ["H", 0.3333, 0.5, 0.3585], ["H", 0.5, 0.8333, 0.3585], ["H", 0.6667, 0.6667, 0.3585], ["H", 0.6667, 0.1667, 0.3585], ["H", 0.8333, 0.5, 0.3585], ["H", 0.0, 0.8333, 0.3585], ["H", 1.0, 0.3333, 0.3585], ["Ga", 0.001, 0.5038, 0.9995], ["Ga", 0.1654, 0.8322, 0.9998], ["Ga", 0.9996, 0.9985, 0.0021], ["Ga", 0.1734, 0.3344, 0.9952], ["Ga", 0.333, 0.666, 0.9997], ["Ga", 0.3309, 0.1642, 0.9988], ["Ga", 0.4982, 0.4983, 0.0005], ["Ga", 0.6648, 0.8328, 0.0039], ["Ga", 0.4978, 0.9996, 0.9992], ["Ga", 0.6676, 0.3329, 0.0003], ["Ga", 0.8302, 0.6627, 0.0011], ["Ga", 0.8358, 0.1739, 0.0014], ["N", 0.1671, 0.6673, 0.0145], ["N", 0.3319, 0.0002, 0.0141], ["N", 0.1677, 0.1676, 0.0136], ["N", 0.3323, 0.4994, 0.0137], ["N", 0.4984, 0.8347, 0.0147], ["N", 0.4983, 0.3305, 0.0134], ["N", 0.6647, 0.6649, 0.0155], ["N", 0.8338, 0.0037, 0.0148], ["N", 0.6651, 0.1647, 0.0146], ["N", 0.8318, 0.4978, 0.0151], ["N", 0.9981, 0.8306, 0.0146], ["N", 0.0076, 0.3374, 0.0128], ["Ga", 0.1667, 0.6667, 0.0579], ["Ga", 0.3331, 0.0002, 0.0578], ["Ga", 0.1678, 0.1682, 0.0575], ["Ga", 0.3324, 0.4995, 0.0575], ["Ga", 0.4987, 0.8336, 0.0583], ["Ga", 0.4996, 0.3326, 0.0577], ["Ga", 0.6663, 0.6657, 0.0588], ["Ga", 0.8338, 0.0012, 0.0586], ["Ga", 0.6659, 0.166, 0.0582], ["Ga", 0.8333, 0.4995, 0.0583], ["Ga", 0.0001, 0.8326, 0.0583], ["Ga", 0.0027, 0.3348, 0.0572], ["N", 0.0, 0.5, 0.0725], ["N", 0.1667, 0.8333, 0.0725], ["N", 0.0, 0.0, 0.0725], ["N", 0.1667, 0.3333, 0.0725], ["N", 0.3333, 0.6667, 0.0725], ["N", 0.3333, 0.1667, 0.0725], ["N", 0.5, 0.5, 0.0725], ["N", 0.6667, 0.8333, 0.0725], ["N", 0.5, 0.0, 0.0725], ["N", 0.6667, 0.3333, 0.0725], ["N", 0.8333, 0.6667, 0.0725], ["N", 0.8333, 0.1667, 0.0725], ["Ga", 0.0, 0.5, 0.1163], ["Ga", 0.1667, 0.8333, 0.1163], ["Ga", 0.0, 0.0, 0.1163], ["Ga", 0.1667, 0.3333, 0.1163], ["Ga", 0.3333, 0.6667, 0.1163], ["Ga", 0.3333, 0.1667, 0.1163], ["Ga", 0.5, 0.5, 0.1163], ["Ga", 0.6667, 0.8333, 0.1163], ["Ga", 0.5, 0.0, 0.1163], ["Ga", 0.6667, 0.3333, 0.1163], ["Ga", 0.8333, 0.6667, 0.1163], ["Ga", 0.8333, 0.1667, 0.1163], ["N", 0.1667, 0.6667, 0.1307], ["N", 0.3333, 1.0, 0.1307], ["N", 0.1667, 0.1667, 0.1307], ["N", 0.3333, 0.5, 0.1307], ["N", 0.5, 0.8333, 0.1307], ["N", 0.5, 0.3333, 0.1307], ["N", 0.6667, 0.6667, 0.1307], ["N", 0.8333, 1.0, 0.1307], ["N", 0.6667, 0.1667, 0.1307], ["N", 0.8333, 0.5, 0.1307], ["N", 0.0, 0.8333, 0.1307], ["N", 1.0, 0.3333, 0.1307], ["Ga", 0.1667, 0.6667, 0.1745], ["Ga", 0.3333, 1.0, 0.1745], ["Ga", 0.1667, 0.1667, 0.1745], ["Ga", 0.3333, 0.5, 0.1745], ["Ga", 0.5, 0.8333, 0.1745], ["Ga", 0.5, 0.3333, 0.1745], ["Ga", 0.6667, 0.6667, 0.1745], ["Ga", 0.8333, 1.0, 0.1745], ["Ga", 0.6667, 0.1667, 0.1745], ["Ga", 0.8333, 0.5, 0.1745], ["Ga", 0.0, 0.8333, 0.1745], ["Ga", 1.0, 0.3333, 0.1745], ["N", 0.0, 0.5, 0.1888], ["N", 0.1667, 0.8333, 0.1888], ["N", 0.0, 0.0, 0.1888], ["N", 0.1667, 0.3333, 0.1888], ["N", 0.3333, 0.6667, 0.1888], ["N", 0.3333, 0.1667, 0.1888], ["N", 0.5, 0.5, 0.1888], ["N", 0.6667, 0.8333, 0.1888], ["N", 0.5, 0.0, 0.1888], ["N", 0.6667, 0.3333, 0.1888], ["N", 0.8333, 0.6667, 0.1888], ["N", 0.8333, 0.1667, 0.1888], ["Ga", 0.0, 0.5, 0.2327], ["Ga", 0.1667, 0.8333, 0.2327], ["Ga", 0.0, 0.0, 0.2327], ["Ga", 0.1667, 0.3333, 0.2327], ["Ga", 0.3333, 0.6667, 0.2327], ["Ga", 0.3333, 0.1667, 0.2327], ["Ga", 0.5, 0.5, 0.2327], ["Ga", 0.6667, 0.8333, 0.2327], ["Ga", 0.5, 0.0, 0.2327], ["Ga", 0.6667, 0.3333, 0.2327], ["Ga", 0.8333, 0.6667, 0.2327], ["Ga", 0.8333, 0.1667, 0.2327], ["N", 0.1667, 0.6667, 0.247], ["N", 0.3333, 1.0, 0.247], ["N", 0.1667, 0.1667, 0.247], ["N", 0.3333, 0.5, 0.247], ["N", 0.5, 0.8333, 0.247], ["N", 0.5, 0.3333, 0.247], ["N", 0.6667, 0.6667, 0.247], ["N", 0.8333, 1.0, 0.247], ["N", 0.6667, 0.1667, 0.247], ["N", 0.8333, 0.5, 0.247], ["N", 0.0, 0.8333, 0.247], ["N", 1.0, 0.3333, 0.247], ["H", 0.3333, 1.0, 0.2698], ["H", 0.1667, 0.1667, 0.2698], ["H", 0.3333, 0.5, 0.2698], ["H", 0.5, 0.8333, 0.2698], ["H", 0.6667, 0.6667, 0.2698], ["H", 0.6667, 0.1667, 0.2698], ["H", 0.8333, 0.5, 0.2698], ["H", 0.0, 0.8333, 0.2698], ["H", 1.0, 0.3333, 0.2698], ["O", 0.1037, 0.603, 0.7278], ["O", 0.1368, 0.3619, 0.7254], ["O", 0.5142, 0.6102, 0.9061], ["O", 0.5282, 0.53, 0.7627], ["O", 0.894, 0.8887, 0.7774], ["O", 0.4113, 0.0337, 0.8995], ["Hf", 0.3289, 0.9681, 0.6916], ["Hf", 0.6664, 0.6807, 0.9377], ["O", 0.033, 0.5054, 0.6687], ["Hf", 0.7813, 0.992, 0.7664], ["O", 0.8239, 0.7011, 0.6664], ["O", 0.9898, 0.9976, 0.9606], ["Hf", 0.0851, 0.2719, 0.8795], ["O", 0.1779, 0.0997, 0.7752], ["O", 0.3395, 0.6831, 0.9589], ["O", 0.2263, 0.0154, 0.833], ["O", 0.9022, 0.8511, 0.8363], ["Hf", 0.5021, 0.1765, 0.9322], ["O", 0.7354, 0.5971, 0.799], ["Hf", 0.024, 0.5302, 0.8725], ["O", 0.2762, 0.4164, 0.7912], ["O", 0.4295, 0.6109, 0.8303], ["O", 0.2648, 0.4639, 0.8888], ["Er", 0.508, 0.4678, 0.8116], ["O", 0.4207, 0.8184, 0.8957], ["Hf", 0.8438, 0.6448, 0.8361], ["O", 0.1636, 0.8299, 0.9585], ["O", 0.6792, 0.8367, 0.9621], ["O", 0.3507, 0.6788, 0.6708], ["O", 0.9772, 0.5096, 0.9593], ["Hf", 0.049, 0.025, 0.8134], ["O", 0.3271, 0.1547, 0.9556], ["O", 0.3756, 0.3068, 0.7272], ["O", 0.9347, 0.0423, 0.7288], ["O", 0.0489, 0.382, 0.8416], ["O", 0.4715, 0.2999, 0.8456], ["O", 0.6059, 0.8469, 0.8549], ["O", 0.0484, 0.1229, 0.8502], ["O", 0.6267, 0.1923, 0.8442], ["Hf", 0.8487, 0.3609, 0.9324], ["Hf", 0.6417, 0.3628, 0.8713], ["Hf", 0.681, 0.162, 0.6999], ["O", 0.3601, 0.847, 0.7221], ["O", 0.6692, 0.3084, 0.9593], ["O", 0.091, 0.5562, 0.7828], ["Hf", 0.592, 0.0265, 0.8768], ["O", 0.6718, 0.2243, 0.9032], ["Er", 0.235, 0.8695, 0.8681], ["O", 0.7832, 0.5141, 0.7444], ["O", 0.1481, 0.6904, 0.9066], ["O", 0.4975, 0.4744, 0.6691], ["O", 0.6582, 0.3107, 0.6718], ["O", 0.6672, 0.0422, 0.7984], ["Hf", 0.3754, 0.1452, 0.7552], ["Hf", 0.0482, 0.9359, 0.7463], ["O", 0.5149, 0.3484, 0.9101], ["O", 0.8644, 0.2855, 0.7218], ["Hf", 0.8252, 0.2212, 0.8208], ["Hf", 0.4142, 0.659, 0.8737], ["O", 0.2375, 0.2329, 0.8996], ["Hf", 0.7336, 0.6619, 0.7565], ["O", 0.4736, 0.998, 0.9577], ["O", 0.8226, 0.8051, 0.9109], ["O", 0.9003, 0.7738, 0.7244], ["O", 0.8347, 0.3307, 0.7856], ["O", 0.5133, 0.168, 0.7197], ["O", 0.984, 0.3609, 0.9012], ["Er", 0.8337, 0.94, 0.8715], ["O", 0.8278, 0.1645, 0.6702], ["Hf", 0.9181, 0.4526, 0.7509], ["O", 0.149, 0.3371, 0.6703], ["Hf", 0.5146, 0.798, 0.705], ["O", 0.4359, 0.9423, 0.8408], ["O", 0.1197, 0.9257, 0.9043], ["O", 0.026, 0.7068, 0.8574], ["O", 0.6381, 0.8069, 0.7824], ["O", 0.6926, 0.9731, 0.9084], ["O", 0.0893, 0.8061, 0.77], ["Hf", 0.1821, 0.5325, 0.6952], ["O", 0.8542, 0.5098, 0.9044], ["O", 0.6716, 0.5563, 0.8587], ["O", 0.8039, 0.1179, 0.8608], ["O", 0.3434, 0.7297, 0.7915], ["O", 0.4707, 0.2713, 0.7892], ["Hf", 0.1449, 0.0787, 0.9288], ["O", 0.6533, 0.8356, 0.6696], ["Hf", 0.3186, 0.8138, 0.9347], ["Hf", 0.3295, 0.4401, 0.7478], ["O", 0.3817, 0.001, 0.7802], ["O", 0.3547, 0.1553, 0.6687], ["O", 0.6567, 0.9965, 0.7258], ["O", 0.2287, 0.6454, 0.8529], ["O", 0.2272, 0.0093, 0.7232], ["Hf", 0.2268, 0.7543, 0.7594], ["O", 0.9795, 0.0238, 0.6714], ["O", 0.8405, 0.1848, 0.9589], ["O", 0.2101, 0.3267, 0.9548], ["O", 0.6624, 0.757, 0.7236], ["O", 0.5156, 0.9997, 0.6718], ["Hf", 0.5283, 0.844, 0.8125], ["O", 0.5061, 0.5076, 0.9594], ["O", 0.8391, 0.4477, 0.847], ["O", 0.1807, 0.8403, 0.6673], ["O", 0.8107, 0.6541, 0.9601], ["Er", 0.9808, 0.7201, 0.9265], ["Hf", 0.9925, 0.2008, 0.6981], ["Hf", 0.3676, 0.4109, 0.9229], ["O", 0.9777, 0.0991, 0.9085], ["Hf", 0.8234, 0.8387, 0.6912], ["O", 0.3704, 0.6122, 0.7255], ["Hf", 0.4302, 0.118, 0.8211], ["Hf", 0.4931, 0.3228, 0.6907], ["O", 0.9257, 0.1222, 0.7983], ["Hf", 0.2129, 0.5351, 0.8128], ["Hf", 0.8253, 0.0164, 0.9399]]}, "definitions": "The barrier for holes is the channel's valence edge less the insulator's, and that for electrons is the insulator's conduction edge less the channel's. By our own rule, the glass's valence edge passes over one filled level for every 20 anions, which in oxides usually puts it 0.2 to 0.7 eV under the highest, and with nitrogen can put it further. Its conduction edge passes over up to as many empty levels that are spread over fewer than ten atoms.", "run_times": ["r²SCAN and HSE06 on the channel's crystal in our DFT code (4 atoms): 11 s on 16 vCPUs (Intel Xeon).", "melt, quench and vibrations of the glass with PET-MAD, 6 runs (103 atoms): 1,896 to 2,025 s each on 4 vCPUs (AMD EPYC).", "r²SCAN relaxation of the glass in our DFT code, 6 runs (103 atoms): 362 to 1,810 s each on 16 vCPUs (Intel Xeon).", "levels of the glass in our DFT code, once with HSE06 and twice with dielectric-dependent PBE0, 6 runs (103 atoms): 726 to 2,652 s each on 16 vCPUs (Intel Xeon).", "melt and quench of the insulator on the channel with PET-MAD, 10 runs (283 atoms): 1,047 to 1,320 s each on 16 vCPUs (AMD EPYC, Intel Xeon).", "r²SCAN relaxation of the stack in our DFT code, 10 runs (373 atoms): 425 to 1,900 s each on 16 vCPUs (AMD EPYC, Intel Xeon)."]}